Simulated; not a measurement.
{"formula": "Ba3Er2O5Cl2", "space_group": "I4/mmm", "property": "band gap", "method": {"name": "HSE06, without phonons or spin–orbit coupling", "program": "our DFT code"}, "notes": ["Real 4f levels can lie within the gap, and absorb light below it.", "Coordinates of k are in the reciprocal axes of the conventional cell.", "The remaining notes are on the crystal's structure and ground state.", "Er is calculated as trivalent, with its 4f electrons held in the core, so their moment and levels are left out. Its PAW file is pslibrary's, regenerated with an added f projector that was set by agreement with VASP."], "values": {"band_gap_eV": 5.22, "gap_type": "direct", "valence_top_at": "zone-boundary point k = (0, 0, 1)", "conduction_bottom_at": "zone-boundary point k = (0, 0, 1)", "least_direct_gap_eV": 5.22}, "structure": {"cell": {"a": 4.386, "c": 24.819}, "sites": [["Ba", "2a", 0, 0, 0], ["Ba", "4e", 0, 0, 0.1612], ["Er", "4e", 0, 0, 0.4154], ["O", "2b", 0, 0, 0.5], ["O", "8g", 0, 0.5, 0.0956], ["Cl", "4e", 0, 0, 0.2954]], "relaxed_in": "r²SCAN", "starting_structure": "a calculated one from the Open Quantum Materials Database"}, "ground_state": {"method": "r²SCAN", "program": "our DFT code", "energy_above_hull_meV_per_atom": 0, "band_gap_eV": 4.23, "magnetic_order_without_4f_moments": "none"}, "notes_on_the_results": {"notes": ["The valence bands are as high at Γ, to within 0.01 eV."], "on_the_method": {"known_error": "In our tests on crystals other than halides to which it gave 4 to 6 eV, HSE06 missed 14 measured band gaps by 0.4 eV on average, nearly always too narrow, and 28 edges of absorption by as much, either way."}}, "run_times": {"this_property": ["Our DFT code, HSE06 single point with band energies (12 atoms, 25 k-points, bands at 4 k-points): 54 s on 16 vCPUs (AMD EPYC)."]}}